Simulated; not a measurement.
{"stack_from_the_bottom_up": "Ir(111) | Rh2Si-terminated RhSi(101)", "subject": "The electrical resistance and the adhesion of a clean, sharp join of two conductors, as at the floor of a via in a chip's wiring.", "series": ["Sharp joins with Ir(111) (what changes is the other conductor, and with it the match of the lattices)", "Sharp joins with Rh2Si-terminated RhSi(101) (what changes is the other conductor, and with it the match of the lattices)"], "method": {"structure": "Plane-wave PAW r²SCAN in our DFT code, at 0 K, with a smooth cutoff centred on 570 eV and no spin–orbit coupling. The slab has 132 atoms and 78 Å², with vacuum beyond it and a dipole correction. Its crystals share one plane lattice, at which each bulk was relaxed along the normal. Each lead's outer planes keep that bulk's spacing, and the upper ones move as one block. The rest was relaxed with 12 k-points in the plane and 0.2 eV of Gaussian smearing, without spin.", "search": "The learned potentials PET-MAD-XS and PET-MAD proposed forms, in 495 relaxations and short anneals. Those varied each crystal's translation and twin, and the number of each lead's atoms at its face (by whole formula units), which come from or go to its bulk. 2 of 2 independent searches ended within 0.01 J/m² of PET-MAD's lowest. r²SCAN relaxed 6 forms, and the lowest that kept both leads' crystals whole is given. The faces, their terminations and orientation, and the repeat were chosen, and not searched. The interfaces were kept sharp, so mixing and reaction weren't tried.", "resistance": "Landauer transmission at zero bias between two semi-infinite perfect crystals, from plane-wave PAW DFT in our DFT code, in r²SCAN, PBEsol, LAK (the meta-GGA of Lebeda, Aschebrock and Kümmel) and PBEsol+SOC (with spin–orbit coupling), all on one structure. The junction's potential comes from a slab of 252 atoms, with about 15 Å or more of each crystal, k-points that span 38 Å or more, a Gaussian smearing of 0.1 eV and no search for lower electronic states. Each crystal's potential comes from a bulk run of its own. The plane waves fade out smoothly around 570 eV in r²SCAN, 360 eV in PBEsol, 570 eV in LAK and 360 eV in PBEsol+SOC. The conductance per area, G, is averaged over the electrons' energies at 300 K, with the atoms at rest, and is summed over 62 inequivalent k-points in r²SCAN, on a fixed mesh of 12×10. With G₁ and G₂ the perfect crystals' ballistic conductances, the specific resistance is 1/G − (1/G₁ + 1/G₂)/2, a formula that takes the arriving electrons' directions to be randomised. 1 fΩ m² is 10⁻¹⁵ Ω m².", "adhesion": "The work of adhesion parts two materials. A bare lead is left with a perfect, pure face, for which any atoms come from or go to its bulk. Each half keeps the stack's plane lattice, and was shaken and relaxed by r²SCAN, with no search for reconstructions. The energies are single points with 24 k-points and 0.15 eV of smearing, extrapolated to none, each with a search for lower electronic states, which tries other magnetic orders in r²SCAN only. PBEsol and RPBE use r²SCAN's structures, scaled evenly to their own mean volume of the two leads."}, "checks_and_errors": {"resistance": "This method missed its lab check. On sharp joins of 27 pairs of elemental metals, the main method differed from the resistances measured in cold, mostly sputtered multilayers by a factor of 1.8 on average, with 16 too high, and several off by over threefold. A magnet counted by a quarter of the sum of its two spins' resistances. Without the 4 pairs that mix most in those samples the mean factor was 1.6. Where two pairs' measurements differ by over 75%, it ordered them rightly 83% of the time. Through a layer of h-BN it was many orders of magnitude under the one measurement, whose transferred sheet may not have been in clean contact. We found no usable measurement for a conducting liner, a residue or a compound's join. As a second code, SIESTA with TBtrans repeated 88 of our smaller junctions in PBEsol, on the same structures and by the same formula. Of those, 53 had a liner or residue, and 81 were drawn at random. It gave no result on 2 more. It hadn't finished 2 more. Our DFT code's whole resistance differed from SIESTA's by a median 1.9%, and by at most 17%.", "adhesion": "Works of adhesion missed our lab check, on 12 similar pairs, nearly all with Cu. Clean cells at 0 K differed from the measurements, most of which were made hot, by 99% of their size on average (10 too high).", "our_tests_of_these_stacks": "In 12 stacks, longer leads with refined k-points moved the resistance by under 4%, but by 9% through graphene. In eight, denser k-points moved the work by under 1%. Relaxing 4 Å more of each lead moved the work by up to 3%, and the resistance by up to 4% in six joins and by 5, 9 and 21% through three crystalline films. In 12 joins drawn at random, a search of twice the effort from another seed found a form over 0.01 J/m² lower once, by 0.02 J/m². Another orientation can change both values far more. ", "limits": "A real join is often rough, mixed or contaminated. A small repeat has no widely spaced misfit dislocations, and fixes the crystals' orientation and strain."}, "layers_in_r²SCAN": {"lower Ir": {"crystal": "fcc", "surface_cells": 12, "principal_strains_in_the_plane_percent": [1.8, -0.8], "strain_along_the_normal_percent": -0.3}, "upper RhSi": {"crystal": "MnP type", "axes_of_its_indices_A": [5.5, 3.1, 6.4], "surface_cells": 3, "principal_strains_in_the_plane_percent": [0.8, -1.7], "strain_along_the_normal_percent": 0.4, "least_angle_between_its_closest_rows_and_those_of_the_crystal_below_deg": 0}, "atoms_added_to_the_lower_and_the_upper_lead's_perfect_face": [0, 0]}, "resistance": {"by_method": {"r²SCAN": {"specific_resistance_fOhm_m2": 5.78, "conductance_per_fOhm_m2": 0.1163, "perfect_crystal's_ballistic_conductance_per_fOhm_m2": {"lower Ir": 1.88, "upper RhSi": 0.196}, "percent_of_channels_reflected": {"lower Ir": 93.8, "upper RhSi": 40.8}, "percent_that_must_reflect_for_want_of_a_channel_at_the_same_wavevector_of_this_cell": {"lower Ir": 90.0, "upper RhSi": 0.0}, "change_in_the_resistance_on_every_other_k_point_percent": 0.2}, "PBEsol": {"specific_resistance_fOhm_m2": 5.71, "conductance_per_fOhm_m2": 0.1177, "perfect_crystal's_ballistic_conductance_per_fOhm_m2": {"lower Ir": 1.9, "upper RhSi": 0.198}, "percent_of_channels_reflected": {"lower Ir": 93.8, "upper RhSi": 40.6}, "percent_that_must_reflect_for_want_of_a_channel_at_the_same_wavevector_of_this_cell": {"lower Ir": 89.0, "upper RhSi": 0.0}, "change_in_the_resistance_on_every_other_k_point_percent": 1.8}, "LAK": {"specific_resistance_fOhm_m2": 5.98, "conductance_per_fOhm_m2": 0.1133, "perfect_crystal's_ballistic_conductance_per_fOhm_m2": {"lower Ir": 1.84, "upper RhSi": 0.194}, "percent_of_channels_reflected": {"lower Ir": 93.9, "upper RhSi": 41.5}, "percent_that_must_reflect_for_want_of_a_channel_at_the_same_wavevector_of_this_cell": {"lower Ir": 89.0, "upper RhSi": 0.0}, "change_in_the_resistance_on_every_other_k_point_percent": -0.1}, "PBEsol+SOC": {"specific_resistance_fOhm_m2": 5.84, "conductance_per_fOhm_m2": 0.1151, "perfect_crystal's_ballistic_conductance_per_fOhm_m2": {"lower Ir": 1.79, "upper RhSi": 0.194}, "percent_of_channels_reflected": {"lower Ir": 93.6, "upper RhSi": 40.7}, "percent_that_must_reflect_for_want_of_a_channel_at_the_same_wavevector_of_this_cell": {"lower Ir": 89.0, "upper RhSi": 0.0}, "change_in_the_resistance_on_every_other_k_point_percent": 4.7}}, "range_across_methods_as_percent_of_their_mean": 4.5, "what_it_adds_to_a_via_of_10_by_10_nm_in_r²SCAN_ohm": 57.8, "specific_resistance_if_the_join_scattered_every_electron_at_random_from_r²SCAN's_leads_fOhm_m2": 2.81}, "adhesion": {"lower Ir | upper RhSi": {"work_of_adhesion_J_m2": {"r²SCAN": 3.67, "PBEsol": 3.91, "RPBE": 2.94}, "work_functions_of_the_parted_faces_in_r²SCAN_eV": {"lower half": 5.55, "upper half": 4.44}}}, "other_low_forms": [{"r²SCAN_energy_over_the_given_form_J_m2": 0.004, "r²SCAN_specific_resistance_fOhm_m2": 5.59, "doubts": ["Some of these results are doubtful; see the notes after them."], "notes_on_the_results": {"doubts": ["In r²SCAN: a crystal's potential in the slab strays from its bulk's by over 0.15 eV somewhere, so the slab may be too short.", "In r²SCAN: a crystal has few channels. "]}}], "with_copper_for_comparison": {"Cu(111) | Ir(111)": {"specific_resistance_fOhm_m2": {"r²SCAN": 0.486, "PBEsol": 0.488, "LAK": 0.503, "PBEsol+SOC": 0.496}, "work_of_adhesion_J_m2": {"r²SCAN": 3.39, "PBEsol": 3.57, "RPBE": 2.62}}, "Cu(111) | Rh2Si-terminated RhSi(101)": {"specific_resistance_fOhm_m2": {"r²SCAN": 5.34, "PBEsol": 5.37, "LAK": 5.42}, "work_of_adhesion_J_m2": {"r²SCAN": 2.67, "PBEsol": 2.89, "RPBE": 1.96}}}, "bonds_and_charges_in_r²SCAN": {"lower Ir | upper RhSi": {"about": "The upper RhSi's first layer here also takes in atoms from beneath its outermost ones, and the spacing counts from the mean height of them all.", "their_ranges_of_heights_A": [0.23, 1.08], "pairs_of_the_two_materials": {"Ir-Si": {"shortest_A": 2.32, "within_3.02_A": {"per_nm2": 20.6, "mean_A": 2.47}}, "Ir-Rh": {"shortest_A": 2.7, "within_3.4_A": {"per_nm2": 20.6, "mean_A": 2.87}}}, "atoms_at_the_interface": {"lower Ir": {"Ir": {"atoms": 12, "mean_bader_charge_e": -0.36}}, "upper RhSi": {"Rh": {"atoms": 6, "mean_bader_charge_e": -0.83}, "Si": {"atoms": 6, "mean_bader_charge_e": 1.2}}}}, "the leads' deeper relaxed planes": {"lower Ir": {"Ir": {"atoms": 24, "mean_bader_charge_e": 0.01}}, "upper RhSi": {"Si": {"atoms": 12, "mean_bader_charge_e": 0.95}, "Rh": {"atoms": 12, "mean_bader_charge_e": -0.79}}}, "net_bader_charge_e_per_nm2": {"lower Ir": -5.5, "upper RhSi": 5.5}}, "notes": ["In r²SCAN, PBEsol, LAK and PBEsol+SOC: a crystal's potential in the slab strays from its bulk's by over 0.15 eV somewhere, so the slab may be too short.", "In r²SCAN, PBEsol, LAK and PBEsol+SOC: a crystal has few channels. "], "structure": {"about": "The relaxed slab. Its first 24 atoms and its next 36 are perfect crystal, which the lower and the upper lead continue.", "cell_A": [[8.304, 0.0, 0.0], [0.0, 9.3438, 0.0], [0.0, 0.0, 36.0]], "atoms_A": [["Ir", 2.768, 3.074, 8.714], ["Ir", 1.384, 5.41, 8.714], ["Ir", 0.0, 7.746, 8.714], ["Ir", 6.92, 0.738, 8.714], ["Ir", 5.536, 3.074, 8.714], ["Ir", 4.152, 5.41, 8.714], ["Ir", 2.768, 7.746, 8.714], ["Ir", 1.384, 0.738, 8.714], ["Ir", 0.0, 3.074, 8.714], ["Ir", 6.92, 5.41, 8.714], ["Ir", 5.536, 7.746, 8.714], ["Ir", 4.152, 0.738, 8.714], ["Ir", 1.384, 3.843, 6.5], ["Ir", 0.0, 6.179, 6.5], ["Ir", 6.92, 8.515, 6.5], ["Ir", 5.536, 1.507, 6.5], ["Ir", 4.152, 3.843, 6.5], ["Ir", 2.768, 6.179, 6.5], ["Ir", 1.384, 8.515, 6.5], ["Ir", 0.0, 1.507, 6.5], ["Ir", 6.92, 3.843, 6.5], ["Ir", 5.536, 6.179, 6.5], ["Ir", 4.152, 8.515, 6.5], ["Ir", 2.768, 1.507, 6.5], ["Si", 7.304, 0.708, 23.33], ["Si", 7.304, 3.823, 23.33], ["Si", 7.304, 6.938, 23.33], ["Si", 3.705, 0.708, 23.813], ["Si", 3.705, 3.823, 23.813], ["Si", 3.705, 6.938, 23.813], ["Rh", 5.507, 8.495, 24.047], ["Rh", 5.507, 2.266, 24.047], ["Rh", 5.507, 5.38, 24.047], ["Rh", 1.328, 0.708, 24.068], ["Rh", 1.328, 3.823, 24.068], ["Rh", 1.328, 6.938, 24.068], ["Rh", 3.262, 8.495, 25.746], ["Rh", 3.262, 2.266, 25.746], ["Rh", 3.262, 5.38, 25.746], ["Rh", 7.386, 0.708, 25.766], ["Rh", 7.386, 3.823, 25.766], ["Rh", 7.386, 6.938, 25.766], ["Si", 0.885, 8.495, 26.0], ["Si", 0.885, 2.266, 26.0], ["Si", 0.885, 5.38, 26.0], ["Si", 5.59, 8.495, 26.484], ["Si", 5.59, 2.266, 26.484], ["Si", 5.59, 5.38, 26.484], ["Si", 3.718, 0.708, 27.531], ["Si", 3.718, 3.823, 27.531], ["Si", 3.718, 6.938, 27.531], ["Si", 0.119, 0.708, 28.014], ["Si", 0.119, 3.823, 28.014], ["Si", 0.119, 6.938, 28.014], ["Rh", 1.922, 8.495, 28.248], ["Rh", 1.922, 2.266, 28.248], ["Rh", 1.922, 5.38, 28.248], ["Rh", 6.046, 0.708, 28.269], ["Rh", 6.046, 3.823, 28.269], ["Rh", 6.046, 6.938, 28.269], ["Ir", 6.916, 0.754, 15.388], ["Ir", 5.546, 3.078, 15.361], ["Ir", 4.152, 5.454, 15.374], ["Ir", 2.744, 7.765, 15.321], ["Ir", 1.356, 0.778, 15.387], ["Ir", 0.033, 3.132, 15.463], ["Ir", 6.935, 5.441, 15.388], ["Ir", 5.54, 7.789, 15.397], ["Ir", 4.122, 0.74, 15.329], ["Ir", 2.764, 3.096, 15.316], ["Ir", 1.4, 5.47, 15.236], ["Ir", 8.276, 7.754, 15.297], ["Ir", 5.544, 1.521, 13.127], ["Ir", 4.161, 3.866, 13.132], ["Ir", 2.795, 6.229, 13.074], ["Ir", 1.39, 8.534, 13.096], ["Ir", -0.001, 1.54, 13.116], ["Ir", 6.907, 3.88, 13.145], ["Ir", 5.532, 6.223, 13.134], ["Ir", 4.153, 8.547, 13.129], ["Ir", 2.758, 1.546, 13.116], ["Ir", 1.375, 3.867, 13.125], ["Ir", -0.008, 6.207, 13.111], ["Ir", 6.929, 8.563, 13.105], ["Ir", 4.167, 2.31, 10.914], ["Ir", 2.765, 4.637, 10.898], ["Ir", 1.374, 6.972, 10.896], ["Ir", 0.001, 9.318, 10.907], ["Ir", 6.918, 2.309, 10.916], ["Ir", 5.536, 4.651, 10.92], ["Ir", 4.156, 6.978, 10.894], ["Ir", 2.769, 9.32, 10.906], ["Ir", 1.384, 2.316, 10.908], ["Ir", 8.295, 4.64, 10.906], ["Ir", 6.919, 6.98, 10.895], ["Ir", 5.532, 9.311, 10.905], ["Rh", 3.492, 8.639, 17.81], ["Rh", 3.796, 2.208, 17.658], ["Rh", 2.677, 5.141, 17.619], ["Rh", 6.924, 2.545, 17.759], ["Rh", 6.718, 5.418, 18.244], ["Rh", 7.05, 8.154, 17.723], ["Si", 1.161, 8.562, 17.163], ["Si", 1.264, 2.169, 17.284], ["Si", 0.321, 4.857, 17.191], ["Si", 5.547, 0.592, 17.365], ["Si", 4.966, 4.205, 17.339], ["Si", 4.862, 6.7, 17.393], ["Si", 2.702, 0.886, 19.302], ["Si", 2.63, 3.596, 19.276], ["Si", 2.692, 6.855, 19.174], ["Si", 7.251, 0.638, 19.394], ["Si", 7.326, 3.738, 19.815], ["Si", 7.44, 7.019, 19.817], ["Rh", 0.921, 8.551, 19.641], ["Rh", 0.754, 2.147, 19.759], ["Rh", 0.823, 5.325, 19.802], ["Rh", 4.974, 0.691, 19.918], ["Rh", 4.917, 3.857, 19.924], ["Rh", 4.97, 6.987, 19.915], ["Rh", 6.91, 8.591, 21.52], ["Rh", 6.86, 2.176, 21.556], ["Rh", 6.87, 5.393, 21.546], ["Rh", 2.634, 0.716, 21.611], ["Rh", 2.642, 3.787, 21.598], ["Rh", 2.657, 6.963, 21.554], ["Si", 4.493, 8.525, 21.762], ["Si", 4.488, 2.251, 21.761], ["Si", 4.472, 5.394, 21.735], ["Si", 0.889, 8.491, 22.274], ["Si", 0.85, 2.26, 22.297], ["Si", 0.888, 5.384, 22.274]]}, "run_times": ["r²SCAN relaxation of a bulk crystal, in our DFT code (1 atoms): 6 s on 8 vCPUs (AMD EPYC).", "r²SCAN relaxation of a bulk crystal, in our DFT code (8 atoms): 42 s on 16 vCPUs (AMD EPYC).", "r²SCAN relaxation of the bulk crystals on their common plane lattice, in our DFT code (8 atoms): 59 s on 16 vCPUs (AMD EPYC).", "search for the stack's forms with the learned potentials PET-MAD-XS and PET-MAD, 2 runs (132 atoms): 1,171 to 1,396 s each on 16 vCPUs (AMD EPYC).", "r²SCAN relaxation of the stack, in our DFT code, 6 runs (130 to 134 atoms): 1,004 to 2,975 s each on 16 vCPUs (AMD EPYC, Intel Xeon).", "r²SCAN single point of a strained bulk crystal, in our DFT code, 2 runs (1 to 8 atoms): 42 to 203 s each on 16 vCPUs (AMD EPYC, Intel Xeon).", "r²SCAN single point, in our DFT code, 2 runs (132 atoms): 146 to 158 s each on one H100.", "r²SCAN relaxation of one of the parted halves, in our DFT code, 2 runs (60 to 72 atoms): 150 to 163 s each on 16 vCPUs (AMD EPYC).", "r²SCAN single point, in our DFT code, 2 runs (60 to 72 atoms): 2,332 to 4,703 s each on 16 vCPUs (AMD EPYC, Intel Xeon).", "PBEsol relaxation of a bulk crystal, in our DFT code (1 atoms): 5 s on 8 vCPUs (AMD EPYC).", "PBEsol relaxation of a bulk crystal, in our DFT code (8 atoms): 45 s on 16 vCPUs (Intel Xeon).", "PBEsol single point, in our DFT code, 2 runs (60 to 72 atoms): 397 to 1,059 s each on 16 vCPUs (AMD EPYC, Intel Xeon).", "RPBE relaxation of a bulk crystal, in our DFT code (1 atoms): 5 s on 8 vCPUs (AMD EPYC).", "RPBE relaxation of a bulk crystal, in our DFT code (8 atoms): 91 s on 16 vCPUs (Intel Xeon).", "RPBE single point, in our DFT code, 2 runs (60 to 72 atoms): 1,139 to 1,548 s each on 16 vCPUs (Intel Xeon).", "PBEsol single point, in our DFT code (132 atoms): 46 s on one H100.", "RPBE single point, in our DFT code (132 atoms): 53 s on one H100.", "r²SCAN transmission in our DFT code, 2 runs (252 atoms): 160 to 167 s each on one H100.", "PBEsol transmission in our DFT code (252 atoms): 100 s on one H100.", "LAK transmission in our DFT code (252 atoms): 193 s on one H100.", "PBEsol+SOC transmission in our DFT code (252 atoms): 593 s on one H100."]}